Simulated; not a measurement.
{"formula": "MgIn5Ga2", "space_group": "I4/mmm", "property": "relaxed structure and formation energy", "method": {"name": "r²SCAN", "program": "dft", "known_error": "On alloys and other crystals with few anions or none in our tests, it missed measured formation enthalpies by 0.05 eV per atom and volumes by 1.5% on average. Its competing phases and elements may have used any of our builds. Put on one zero, their energies agreed within 0.13 meV per atom in nine of ten, but about one magnetic run in fifty ended in another state."}, "notes": ["The hull is built from a list of measured and predicted phases of these elements, in the same method. Most of those were relaxed by a learned potential and then loosely by DFT, which in a few left the potential's cell as it was.", "The states at the Fermi level are averaged over about 0.1 eV.", "A label such as In1 counts that element's sites, in the structure's order.", "The formation energy is relative to hcp Mg, tetragonal In and α-Ga.", "Our list of phases has no other structure of this formula, so none was compared."], "caution": "Some of these results are doubtful; see the notes after them.", "structure": {"cell": {"a": 7.872, "c": 6.149}, "sites": [["Mg", "2a", 0, 0, 0], ["In", "2b", 0, 0, 0.5], ["In", "8f", 0.25, 0.25, 0.25], ["Ga", "4c", 0, 0.5, 0]], "relaxed_in": "r²SCAN", "before_relaxation": {"source": "a calculated one from the Alexandria database", "space_group": "I4/mmm", "cell": {"a": 7.352, "c": 7.261}, "sites": [["Mg", "2a", 0, 0, 0], ["In", "2b", 0, 0, 0.5], ["In", "8f", 0.25, 0.25, 0.25], ["Ga", "4c", 0, 0.5, 0]]}}, "values": {"formation_energy_eV_per_atom": 0.056, "energy_above_hull_meV_per_atom": 114, "cohesive_energy_eV_per_atom": 2.37, "band_gap_eV": 0.0, "states_at_fermi_level_per_eV_per_atom": 0.46, "unenhanced_sommerfeld_coefficient_mJ_per_K2_per_mol_of_atoms": 1.08, "density_g_per_cm3": 6.43, "volume_Å3_per_atom": 23.82, "magnetic_order": "none", "dimensions_of_bonding": 3, "is_polar": false, "nearest_neighbours_Å": {"Ga–Ga": 3.07, "In–In": 3.07, "Mg–In": 3.07}, "neighbours": {"Mg": "10 In (2 at 3.07 and 8 at 3.18 Å)", "In1": "2 Mg at 3.07 Å and 8 In at 3.18 Å", "In2": "4 In (2 at 3.07 and 2 at 3.18 Å), 2 Mg at 3.18 Å and 4 Ga at 3.18 Å", "Ga": "2 Ga at 3.07 Å and 8 In at 3.18 Å"}, "shortest_distances_of_other_pairs_Å": {"Mg–Ga": 3.94}, "lowest_mixture_of_other_formulas": [{"formula": "In", "share_of_atoms": 0.583}, {"formula": "Mg2Ga5", "space_group": "I4/mmm", "share_of_atoms": 0.292, "formation_energy_eV_per_atom": -0.137, "structure_is_from": "the Materials Project"}, {"formula": "MgInGa", "space_group": "F-43m", "share_of_atoms": 0.125, "formation_energy_eV_per_atom": -0.144, "structure_is_from": "Alexandria"}], "energy_above_that_mixture_meV_per_atom": 114}, "notes_on_the_results": {"notes": ["DFT reaches this structure both by itself and after a learned potential has taken the relaxation's first steps. No distortion of lower symmetry was looked for, except any that an order of spins or orbitals brings, so the crystal may be unstable against one.", "In a separate calculation of its elastic constants at 0 K, a strain lowered the structure's energy, so it came out mechanically unstable. These values are for it undistorted.", "The crystal's relaxation moved far from the starting structure.", "No moments survive from a start with parallel spins."]}, "run_times": {"relaxation_and_ground_state": ["The learned potential PET-MAD, first guess at the structure, which DFT may not use (8 atoms): 15 s on 4 vCPUs (AMD EPYC).", "r²SCAN single point, 11 runs: from 6 s (8 atoms, 45 k-points, spin-polarised) to 19 s (16 atoms, 96 k-points, spin-polarised, light settings) on 4 vCPUs (AMD EPYC), summing to 1.9 min.", "r²SCAN single point, 2 runs (16 atoms, spin-polarised, light settings): 10 s (96 k-points) and 17 s (108 k-points) on 16 vCPUs (AMD EPYC).", "r²SCAN relaxation, 4 runs (8 atoms): from 9 s (72 k-points, 4 steps) to 22 s (192 k-points, 7 steps) on 4 vCPUs (AMD EPYC), summing to 65 s.", "r²SCAN relaxation, 2 runs (8 atoms, 8×8×8 k-mesh): 13 s (8 steps) and 15 s (9 steps) on 16 vCPUs (AMD EPYC).", "r²SCAN single point with band energies (8 atoms, 256 k-points, bands at 146 k-points): 8 s on 16 vCPUs (AMD EPYC).", "Together these used 30 vCPU-minutes."]}}